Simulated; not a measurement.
{"formula": "KZrS2", "space_group": "R-3m", "property": "electric field gradients and quadrupole couplings", "method": {"name": "r²SCAN", "program": "dft", "known_error": "In our tests on 74 crystals, 83 quadrupole couplings of various elements lay typically 10% from the measured ones, and within 25% four times in five, though small ones can be far off."}, "notes": ["The gradients are for atoms at rest. Vzz is the tensor's principal value of largest size. A coupling is the size of eQVzz/h, for the isotope's tabulated quadrupole moment Q (Stone, IAEA, INDC(NDS)-0833, 2021)."], "caution": "Some of these results are doubtful; see the notes after them.", "values": {"sites": {"K": {"Vzz_1e21_V_per_m2": -2.9, "asymmetry": 0.0, "Vzz_axis": "along c", "isotope": "39K", "quadrupole_coupling_size_MHz": 4.23, "highest_NQR_line_MHz": 2.11}, "Zr": {"Vzz_1e21_V_per_m2": -1.84, "asymmetry": 0.0, "isotope": "91Zr", "quadrupole_coupling_size_MHz": 7.82, "highest_NQR_line_MHz": 2.35}, "S": {"Vzz_1e21_V_per_m2": -0.42, "asymmetry": 0.0, "isotope": "33S", "quadrupole_coupling_size_MHz": 0.703, "highest_NQR_line_MHz": 0.351}}}, "structure": {"cell": {"a": 3.743, "c": 22.251}, "sites": [["K", "3a", 0, 0, 0], ["Zr", "3b", 0, 0, 0.5], ["S", "6c", 0, 0, 0.2339]], "relaxed_in": "r²SCAN", "starting_structure": "a calculated one from the Materials Project"}, "ground_state": {"method": "r²SCAN", "program": "dft", "energy_above_hull_meV_per_atom": 2, "magnetic_order": "none"}, "notes_on_the_results": {"notes": ["At Zr and S, a coarser mesh of k-points may change the gradient by up to a quarter, or by 0.04 × 10²¹ V/m² where it is small."]}, "run_times": {"this_property": ["r²SCAN single point with electric field gradients, 2 runs (4 atoms): 8 s (5,324 k-points) and 11 s (10,800 k-points) on 16 vCPUs (AMD EPYC)."]}}